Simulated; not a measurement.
{"formula": "DyNiBi", "space_group": "F-43m", "property": "relaxed structure and formation energy", "method": {"name": "r²SCAN", "program": "our DFT code", "known_error": "On compounds of trivalent lanthanides with 4f in the core in our tests, it missed measured volumes by 1.5% and five formation enthalpies by 0.1 eV per atom on average. Its competing phases and elements may have used one too. Put on one zero, their energies agreed within 0.13 meV per atom in nine of ten, but about one magnetic run in fifty ended in another state."}, "notes": ["A learned potential took the relaxation's first steps, and DFT finished it. No distortion of lower symmetry was looked for, except any that an order of spins or orbitals brings, so the crystal may be unstable against one.", "The values with spin–orbit coupling rest on a further run, with no atom moved. All the others leave it out. In our tests on four compounds of Pb, formation energies lay 0.12 eV per atom below measured enthalpies on average without the coupling, and 0.03 below with it.", "The hull is built from a list of measured and predicted phases of these elements, in the same method. Most of those were relaxed by a learned potential and then loosely by DFT, which in a few left the potential's cell as it was.", "Dy is calculated as trivalent, with its 4f electrons held in the core, so their moment and levels are left out. Its PAW file is pslibrary's, regenerated with an added f projector that was set by agreement with VASP.", "Without spin–orbit coupling, the gap in r²SCAN of a compound of Pb, Bi or Po can be far wider than the real one, as it is in PbTe and Bi₂Te₃.", "Its values with spin–orbit coupling are our DFT code's without it, plus the changes that VASP finds in r²SCAN, since our DFT code can't add it with our PAW files that hold 4f electrons in the core."], "caution": "Some of these results are doubtful; see the notes after them.", "values": {"formation_energy_eV_per_atom": -0.771, "energy_above_hull_meV_per_atom": 0, "band_gap_eV": 0.32, "gap_is_direct": false, "least_direct_gap_eV": 0.87, "density_g_per_cm3": 10.76, "volume_Å3_per_atom": 22.13, "magnetic_order_without_4f_moments": "none", "formation_energy_with_spin_orbit_eV_per_atom": -0.737, "band_gap_with_spin_orbit_eV": 0.26, "least_direct_gap_with_spin_orbit_eV": 0.84, "dimensions_of_bonding": 3, "is_polar": false, "nearest_neighbours_Å": {"Dy–Ni": 2.78, "Ni–Bi": 2.78}, "neighbours": {"Dy": "4 Ni at 2.78 Å and 6 Bi at 3.21 Å", "Ni": "4 Dy at 2.78 Å and 4 Bi at 2.78 Å", "Bi": "4 Ni at 2.78 Å and 6 Dy at 3.21 Å"}, "lowest_mixture_of_other_formulas": [{"formula": "DyBi", "space_group": "Fm-3m", "share_of_atoms": 0.667, "formation_energy_eV_per_atom": -1.102, "structure_is_from": "the Materials Project"}, {"formula": "Ni", "share_of_atoms": 0.333}], "energy_above_that_mixture_meV_per_atom": -37}, "structure": {"cell": {"a": 6.428}, "sites": [["Dy", "4a", 0, 0, 0], ["Ni", "4c", 0.25, 0.25, 0.25], ["Bi", "4b", 0.5, 0.5, 0.5]], "relaxed_in": "r²SCAN", "before_relaxation": {"source": "a calculated one from the Materials Project", "space_group": "F-43m", "cell": {"a": 6.434}, "sites": [["Dy", "4a", 0, 0, 0], ["Ni", "4c", 0.25, 0.25, 0.25], ["Bi", "4b", 0.5, 0.5, 0.5]]}}, "measured": ["The measured magnetic order of its Dy atoms is antiferromagnetic, by magnetic measurements, on a polycrystal, at low temperature (Casper and Felser, arXiv:0709.4182, 2007). The calculation holds the 4f electrons of Dy in the core, and so leaves out their moments.", "The measured Néel temperature of its Dy atoms is 3 K, by magnetic measurements, on a polycrystal (Casper and Felser, arXiv:0709.4182, 2007). The calculation holds the 4f electrons of Dy in the core, and so leaves out their moments.", "A real order can be non-collinear, or repeat over a longer distance than any of the few arrangements that are calculated."], "notes_on_the_results": {"notes": ["With a gap as narrow as this crystal's, r²SCAN can put the wrong valley lowest, as it does in Ge.", "The formation energy is relative to hcp Dy (with weak ferromagnetic 5d moments in r²SCAN; another order or stacking of that metal may lie slightly lower), ferromagnetic fcc Ni and rhombohedral Bi.", "Learned potentials relaxed some other structures of this formula and put them higher, and DFT didn't calculate them. The nearest is in space group P6_3/mmc, and is estimated to lie about 155 meV per atom higher.", "The relaxed crystal is itself among the listed phases, one from the Materials Project, and the Materials Project or the COD lists a sample in its space group.", "Formation energies here have false steps from one lanthanide to the next. The energy above the hull mostly cancels these steps. These calculations overstate the lanthanides' contraction. In our r²SCAN tests against measured cells, insulators' volumes were typically 2% too large with Pr or Nd and 1 to 2% too small with Dy to Tm, against 0.5% too large with Y, La or Lu.", "No moments survive from a start with parallel spins.", "The band gap is indirect, from Γ to X. The least direct gap lies at Γ.", "In VASP's r²SCAN, the gap with spin–orbit coupling is 0.26 eV, against 0.32 eV without it. Its band edges weren't searched for again with spin–orbit coupling, so its gap with that may be too wide. Its two gaps alone don't show whether spin–orbit coupling has inverted the bands."]}, "run_times": {"relaxation_and_ground_state": ["Our DFT code, r²SCAN single point, 4 runs (3 atoms): from 3 s (8×8×8 k-mesh) to 5 s (5×5×5 k-mesh, spin-polarised) on 4 vCPUs (AMD EPYC), summing to 14 s.", "Our DFT code, r²SCAN relaxation (3 atoms, 7×7×7 k-mesh, 4 steps): 4 s on 4 vCPUs (AMD EPYC).", "Our DFT code, r²SCAN single point with band energies, 2 runs (3 atoms, 7×7×7 k-mesh): 6 s (bands at 72 k-points) and 6 s (bands at 6 k-points) on 4 vCPUs (AMD EPYC)."]}}